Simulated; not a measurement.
{"material": "ZrCu₅ on c-BN(001)", "family": "contacts to nitride semiconductors", "design": {"semiconductor": "c-BN", "face": "(001)", "contact": "ZrCu5"}, "name": "ZrCu₅ on c-BN(001)", "semiconductor": "c-BN", "semiconductor_face": "(001)", "contact": "ZrCu5", "contact_structure": "relaxed from COD 1524372", "contact_space_group": "F-43m", "spin": "none, so any magnetic order is left out", "terminating_element": null, "segregated_element": null, "method": "Periodic cells of alternating semiconductor and contact, each with two interfaces and its own orientation of the contact, which takes the strain. The learned potential PET-MAD chose each cell's endings and arrangement. Our DFT code then relaxed all but the semiconductor's middle in r²SCAN (PAW, 480 eV). A barrier joins r²SCAN's Fermi level to the bulk's HSE06 band edges through the electrostatic potential in that middle, with spin–orbit coupling in the valence edge. It and the interface energy are means of the cell's two interfaces. The interface energy is against the bulk semiconductor and the strained contact, whose strain energy is the learned potential's, at the chemical potentials given, which are in the middle of any range that is left free, and against the pure element for any added atoms. That with no reservoir has each cell at the potentials that favour it least, of those that the two crystals allow. A relaxation has settled once its forces are under 0.12 eV/Å and the next step promises under 0.03 eV, or once they are under 0.35 eV/Å and two steps have gained under 0.03 eV.", "check_against_measurements": {"summary": "This method failed its comparison with measurements on such contacts. Against published electron barriers of 13 contacts on GaN and AlN, it was 1.16 eV off (root mean square), though studies of n-type and p-type layers differ by more than that among themselves. Within one study, the difference between two contacts was 1.00 eV off, which is worse than the 0.42 eV of predicting none. AlGaN₂, BN, most compounds and interface energies are unchecked. That comparison came before the search was made to favour stoichiometric faces, and a rerun of most of its cases was still worse than predicting none. The calculated gaps of GaN and AlN are 3.15 and 5.61 eV, against a measured 3.43 (Liu et al., MRS Proceedings) and 6.02 (Physical Review B 82, 075208, 2010). So these values are this method's, and aren't known to be a real contact's.", "properties": {}}, "notes": ["every interface is clean and at 0 K; the search lets the outer 3 to 4 Å of each crystal mix, which for a reactive metal can take up most or all of the contact, as that may be only 11 Å thick", "the search is short and can miss the lowest arrangement, and the barriers have no image lowering or band bending", "the k-mesh is shifted to leave out the zone's centre, so states at a band's very edge aren't sampled; a negative barrier means that the Fermi level lies in the band, and its size is rough", "VASP supplied the band edges' small steps from the k-mesh to the true extrema, and the spin–orbit shift", "in choosing the cells, any more or less N than a stoichiometric face has was priced at whichever end of the semiconductor's range of chemical potentials favours it least"], "electron_barrier_eV": 3.48, "hole_barrier_eV": 2.3, "hse06_band_gap_eV": 5.78, "interface_energy_J_per_m2": 3.19, "interface_energy_with_no_reservoir_J_per_m2": 3.34, "values_are": "means over the cells", "cells_without_a_result": 0, "barrier_standard_error_eV": 0.17, "barrier_standard_error_is": "from the difference between a cell's two interfaces", "chemical_potentials_against_the_elements_eV": {"B": -1.32, "N": -1.32, "Zr": -0.41, "Cu": -0.08}, "cells": [{"contact_face": "(100)", "contact_strains_percent": [5.9, 5.9], "area_angstrom2": 26.1, "formula": "B38Cu17N38Zr4", "electron_barrier_eV": 3.55, "hole_barrier_eV": 2.23, "interface_energy_J_per_m2": 2.88, "rough_electron_barriers_at_the_semiconductors_upper_and_lower_faces_from_the_field_in_its_middle_eV": [3.65, 3.45], "k_mesh": [6, 6, 1], "largest_force_eV_per_angstrom": 0.251, "relaxation_settled": true, "thickest_mixed_layer_angstrom": 0.0, "contact_atoms": 21, "contact_atoms_over_3.6_angstrom_from_the_semiconductors": 12, "structure_from_the_learned_potential": {"lattice_angstrom": [[5.11, 0.0, 0.0], [0.0, 5.11, 0.0], [1.943, 1.27, 28.652]], "species": ["Zr", "Cu", "Cu", "Cu", "Cu", "Cu", "Zr", "B", "B", "N", "N", "N", "N", "B", "B", "B", "B", "N", "N", "N", "N", "B", "B", "B", "B", "N", "N", "N", "N", "B", "B", "B", "B", "N", "N", "N", "N", "B", "B", "B", "B", "N", "N", "N", "N", "B", "B", "B", "B", "N", "N", "N", "N", "B", "B", "B", "B", "N", "N", "N", "N", "B", "B", "B", "B", "N", "N", "N", "N", "B", "B", "B", "B", "N", "N", "N", "N", "B", "B", "B", "B", "N", "N", "Cu", "Cu", "Zr", "Cu", "Cu", "Cu", "Cu", "Cu", "Zr", "Cu", "Cu", "Cu", "Cu", "Cu"], "cartesian_positions_angstrom": [[-0.005, 3.838, -12.632], [1.248, 1.278, -11.831], [3.861, 1.281, -11.83], [2.551, 3.829, -10.934], [5.111, 2.639, -10.196], [-0.0, 5.035, -10.193], [2.555, 1.278, -9.397], [1.539, 3.832, -8.963], [3.565, 3.831, -8.961], [1.301, 2.596, -8.12], [1.301, 5.069, -8.121], [3.807, 2.595, -8.119], [3.808, 5.069, -8.121], [5.111, 2.546, -7.262], [5.11, 0.008, -7.263], [2.554, 2.569, -7.169], [2.556, 5.095, -7.169], [5.11, 1.277, -6.343], [5.11, 3.832, -6.323], [2.554, 1.276, -6.296], [2.554, 3.831, -6.278], [1.267, 1.277, -5.41], [3.843, 1.278, -5.411], [1.263, 3.832, -5.401], [3.847, 3.834, -5.401], [1.272, 2.552, -4.511], [3.838, 2.554, -4.511], [3.838, 0.002, -4.511], [1.271, 0.001, -4.51], [2.556, 2.554, -3.61], [2.556, 0.001, -3.61], [5.111, 2.554, -3.605], [5.11, 0.002, -3.605], [2.555, 3.832, -2.71], [2.555, 1.278, -2.71], [5.11, 3.832, -2.71], [5.11, 1.278, -2.71], [3.832, 1.278, -1.807], [3.832, 3.832, -1.807], [1.278, 1.278, -1.807], [1.278, 3.832, -1.807], [3.832, 2.555, -0.903], [3.832, 5.11, -0.903], [1.278, 2.555, -0.903], [1.278, 5.11, -0.903], [0.0, 0.0, 0.0], [0.0, 2.555, 0.0], [2.555, 0.0, 0.0], [2.555, 2.555, 0.0], [0.0, 1.278, 0.903], [0.0, 3.832, 0.903], [2.555, 1.278, 0.903], [2.555, 3.832, 0.903], [1.278, 3.832, 1.807], [1.278, 1.278, 1.807], [3.832, 3.832, 1.807], [3.832, 1.278, 1.807], [1.278, 5.11, 2.71], [1.278, 2.555, 2.71], [3.832, 5.11, 2.71], [3.832, 2.555, 2.71], [2.553, 2.556, 3.609], [2.553, 0.001, 3.611], [0.004, 2.554, 3.603], [0.003, -0.0, 3.606], [0.004, 3.828, 4.506], [0.004, 1.28, 4.506], [2.55, 3.83, 4.516], [2.55, 1.281, 4.516], [3.839, 3.828, 5.394], [3.84, 1.284, 5.394], [1.27, 3.83, 5.418], [1.27, 1.281, 5.418], [3.86, 5.111, 6.281], [3.831, 2.556, 6.296], [1.274, 5.111, 6.316], [1.254, 2.556, 6.355], [5.082, 2.556, 7.18], [0.007, 5.109, 7.193], [2.604, 5.11, 7.209], [2.546, 2.556, 7.305], [2.617, 3.845, 8.092], [2.618, 1.266, 8.093], [4.576, 3.856, 8.805], [4.577, 1.247, 8.808], [1.838, 0.0, 9.552], [3.255, 2.548, 10.413], [0.636, 2.552, 10.446], [4.389, 5.101, 11.204], [1.954, 3.805, 12.059], [1.952, 1.295, 12.06], [4.492, 2.551, 12.82], [0.636, 5.104, 13.578], [3.236, 5.105, 13.605], [1.937, 2.551, 14.449], [4.502, 1.246, 15.294], [4.5, 3.85, 15.292]]}, "structure_relaxed_in_r2scan": {"lattice_angstrom": [[5.11, 0.0, 0.0], [0.0, 5.11, 0.0], [1.982, 1.274, 28.743]], "species": ["Zr", "Cu", "Cu", "Cu", "Cu", "Cu", "Zr", "B", "B", "N", "N", "N", "N", "B", "B", "B", "B", "N", "N", "N", "N", "B", "B", "B", "B", "N", "N", "N", "N", "B", "B", "B", "B", "N", "N", "N", "N", "B", "B", "B", "B", "N", "N", "N", "N", "B", "B", "B", "B", "N", "N", "N", "N", "B", "B", "B", "B", "N", "N", "N", "N", "B", "B", "B", "B", "N", "N", "N", "N", "B", "B", "B", "B", "N", "N", "N", "N", "B", "B", "B", "B", "N", "N", "Cu", "Cu", "Zr", "Cu", "Cu", "Cu", "Cu", "Cu", "Zr", "Cu", "Cu", "Cu", "Cu", "Cu"], "cartesian_positions_angstrom": [[0.004, 3.834, -12.7], [1.256, 1.278, -11.861], [3.865, 1.279, -11.86], [2.558, 3.832, -10.915], [5.115, 2.65, -10.27], [0.005, 5.017, -10.27], [2.559, 1.277, -9.4], [1.426, 3.832, -8.977], [3.691, 3.832, -8.977], [1.303, 2.598, -8.136], [1.301, 5.067, -8.137], [3.813, 2.598, -8.135], [3.814, 5.067, -8.135], [5.113, 2.547, -7.274], [5.113, 0.012, -7.271], [2.558, 2.578, -7.186], [2.556, 5.087, -7.188], [5.104, 1.281, -6.356], [5.105, 3.833, -6.333], [2.556, 1.276, -6.316], [2.554, 3.834, -6.282], [1.264, 1.282, -5.43], [3.841, 1.277, -5.421], [1.262, 3.836, -5.414], [3.843, 3.831, -5.41], [1.269, 2.554, -4.517], [3.835, 2.551, -4.511], [3.829, 0.002, -4.512], [1.267, 0.009, -4.519], [2.55, 2.554, -3.615], [2.546, 0.001, -3.614], [5.109, 2.553, -3.611], [5.106, 0.002, -3.613], [2.555, 3.832, -2.71], [2.555, 1.278, -2.71], [5.11, 3.832, -2.71], [5.11, 1.278, -2.71], [3.832, 1.278, -1.807], [3.832, 3.832, -1.807], [1.278, 1.278, -1.807], [1.278, 3.832, -1.807], [3.832, 2.555, -0.903], [3.832, 5.11, -0.903], [1.278, 2.555, -0.903], [1.278, 5.11, -0.903], [0.0, 0.0, 0.0], [0.0, 2.555, 0.0], [2.555, 0.0, 0.0], [2.555, 2.555, 0.0], [0.0, 1.278, 0.903], [0.0, 3.832, 0.903], [2.555, 1.278, 0.903], [2.555, 3.832, 0.903], [1.278, 3.832, 1.807], [1.278, 1.278, 1.807], [3.832, 3.832, 1.807], [3.832, 1.278, 1.807], [1.278, 5.11, 2.71], [1.278, 2.555, 2.71], [3.832, 5.11, 2.71], [3.832, 2.555, 2.71], [2.552, 2.562, 3.616], [2.552, 0.007, 3.615], [0.003, 2.553, 3.615], [0.002, -0.002, 3.611], [0.002, 3.83, 4.514], [0.003, 1.275, 4.515], [2.547, 3.839, 4.521], [2.547, 1.286, 4.521], [3.833, 3.825, 5.41], [3.833, 1.281, 5.41], [1.272, 3.822, 5.433], [1.272, 1.28, 5.434], [3.857, 5.108, 6.298], [3.827, 2.553, 6.31], [1.277, 5.105, 6.325], [1.256, 2.551, 6.37], [5.078, 2.553, 7.179], [0.009, 5.108, 7.179], [2.598, 5.109, 7.225], [2.552, 2.554, 7.314], [2.624, 3.838, 8.12], [2.624, 1.27, 8.121], [4.625, 3.857, 8.815], [4.626, 1.249, 8.815], [1.935, -0.001, 9.59], [3.319, 2.551, 10.482], [0.665, 2.553, 10.501], [4.478, 5.105, 11.23], [1.999, 3.794, 12.117], [1.998, 1.31, 12.118], [4.533, 2.552, 12.9], [0.674, 5.107, 13.618], [3.295, 5.107, 13.641], [1.98, 2.552, 14.503], [4.546, 1.244, 15.362], [4.546, 3.859, 15.361]]}}, {"contact_face": "(100)", "contact_strains_percent": [5.9, 5.9], "area_angstrom2": 26.1, "formula": "B38Cu18N38Zr5", "electron_barrier_eV": 3.24, "hole_barrier_eV": 2.55, "interface_energy_J_per_m2": 3.29, "rough_electron_barriers_at_the_semiconductors_upper_and_lower_faces_from_the_field_in_its_middle_eV": [3.73, 2.74], "k_mesh": [6, 6, 1], "largest_force_eV_per_angstrom": 0.317, "relaxation_settled": true, "thickest_mixed_layer_angstrom": 0.0, "contact_atoms": 23, "contact_atoms_over_3.6_angstrom_from_the_semiconductors": 11, "structure_from_the_learned_potential": {"lattice_angstrom": [[5.11, 0.0, 0.0], [0.0, 5.11, 0.0], [-0.592, 2.407, 29.999]], "species": ["Zr", "Cu", "Cu", "Cu", "Cu", "Cu", "Zr", "Zr", "B", "B", "N", "N", "N", "N", "B", "B", "B", "B", "N", "N", "N", "N", "B", "B", "B", "B", "N", "N", "N", "N", "B", "B", "B", "B", "N", "N", "N", "N", "B", "B", "B", "B", "N", "N", "N", "N", "B", "B", "B", "B", "N", "N", "N", "N", "B", "B", "B", "B", "N", "N", "N", "N", "B", "B", "B", "B", "N", "N", "N", "N", "B", "B", "B", "B", "N", "N", "N", "N", "B", "B", "B", "B", "N", "N", "Cu", "Cu", "Zr", "Cu", "Cu", "Cu", "Cu", "Cu", "Cu", "Zr", "Cu", "Cu", "Cu", "Cu", "Cu"], "cartesian_positions_angstrom": [[1.28, 3.873, -13.302], [3.834, 0.034, -12.377], [3.834, 2.543, -12.386], [1.273, 1.328, -11.999], [2.516, 3.833, -10.724], [0.035, 3.83, -10.724], [2.556, 1.283, -9.58], [0.0, 1.281, -9.58], [3.83, 3.833, -9.026], [1.274, 3.833, -9.016], [1.276, 5.075, -8.127], [3.831, 5.072, -8.126], [3.832, 2.594, -8.125], [1.277, 2.592, -8.126], [2.557, 5.106, -7.206], [-0.002, 5.107, -7.206], [-0.001, 2.56, -7.206], [2.557, 2.56, -7.206], [5.109, 1.278, -6.316], [2.555, 1.278, -6.316], [0.0, 3.833, -6.307], [2.554, 3.832, -6.306], [1.278, 1.279, -5.405], [3.833, 1.278, -5.404], [1.278, 3.833, -5.399], [3.833, 3.832, -5.399], [1.278, 2.555, -4.511], [3.833, 5.11, -4.511], [3.832, 2.554, -4.511], [1.278, 0.001, -4.511], [2.556, 2.555, -3.604], [2.556, 0.001, -3.605], [5.111, 2.555, -3.605], [5.111, 0.001, -3.605], [2.555, 3.832, -2.71], [2.555, 1.278, -2.71], [5.11, 3.832, -2.71], [5.11, 1.278, -2.71], [3.832, 1.278, -1.807], [3.832, 3.832, -1.807], [1.278, 1.278, -1.807], [1.278, 3.832, -1.807], [3.832, 2.555, -0.903], [3.832, 5.11, -0.903], [1.278, 2.555, -0.903], [1.278, 5.11, -0.903], [0.0, 0.0, 0.0], [0.0, 2.555, 0.0], [2.555, 0.0, 0.0], [2.555, 2.555, 0.0], [0.0, 1.278, 0.903], [0.0, 3.832, 0.903], [2.555, 1.278, 0.903], [2.555, 3.832, 0.903], [1.278, 3.832, 1.807], [1.278, 1.278, 1.807], [3.832, 3.832, 1.807], [3.832, 1.278, 1.807], [1.278, 5.11, 2.71], [1.278, 2.555, 2.71], [3.832, 5.11, 2.71], [3.832, 2.555, 2.71], [2.552, 2.555, 3.605], [2.553, 0.0, 3.607], [0.003, 2.555, 3.61], [0.004, -0.0, 3.611], [2.551, 3.829, 4.506], [2.551, 1.28, 4.506], [0.004, 3.831, 4.516], [0.005, 1.278, 4.516], [3.827, 3.825, 5.395], [3.826, 1.283, 5.396], [1.284, 3.829, 5.417], [1.286, 1.279, 5.419], [3.808, -0.0, 6.283], [3.838, 2.553, 6.291], [1.284, 5.11, 6.317], [1.299, 2.554, 6.35], [2.586, 2.579, 7.17], [2.551, 5.082, 7.189], [5.065, 0.0, 7.214], [0.011, 2.557, 7.315], [5.042, 1.264, 8.094], [5.052, 3.851, 8.097], [3.06, 3.814, 8.782], [3.082, 1.269, 8.818], [0.674, 0.002, 9.572], [1.945, 2.54, 10.634], [4.362, 2.587, 10.635], [3.23, 4.951, 10.929], [0.66, 3.916, 12.124], [4.544, 1.102, 12.56], [1.988, 1.096, 12.618], [3.245, 3.663, 13.365], [0.68, 5.015, 14.3], [0.69, 2.432, 14.213], [3.24, 1.119, 15.068], [2.0, 3.691, 15.883], [4.48, 3.689, 15.88]]}, "structure_relaxed_in_r2scan": {"lattice_angstrom": [[5.11, 0.0, 0.0], [0.0, 5.11, 0.0], [-0.633, 2.379, 29.973]], "species": ["Zr", "Cu", "Cu", "Cu", "Cu", "Cu", "Zr", "Zr", "B", "B", "N", "N", "N", "N", "B", "B", "B", "B", "N", "N", "N", "N", "B", "B", "B", "B", "N", "N", "N", "N", "B", "B", "B", "B", "N", "N", "N", "N", "B", "B", "B", "B", "N", "N", "N", "N", "B", "B", "B", "B", "N", "N", "N", "N", "B", "B", "B", "B", "N", "N", "N", "N", "B", "B", "B", "B", "N", "N", "N", "N", "B", "B", "B", "B", "N", "N", "N", "N", "B", "B", "B", "B", "N", "N", "Cu", "Cu", "Zr", "Cu", "Cu", "Cu", "Cu", "Cu", "Cu", "Zr", "Cu", "Cu", "Cu", "Cu", "Cu"], "cartesian_positions_angstrom": [[1.28, 3.88, -13.284], [3.832, 0.054, -12.345], [3.832, 2.546, -12.362], [1.278, 1.336, -12.012], [2.51, 3.835, -10.721], [0.045, 3.828, -10.722], [2.557, 1.282, -9.608], [0.003, 1.27, -9.614], [3.834, 3.832, -9.017], [1.279, 3.836, -9.011], [1.279, 5.076, -8.138], [3.833, 5.071, -8.143], [3.834, 2.594, -8.143], [1.279, 2.592, -8.142], [2.557, 5.109, -7.229], [0.0, 5.109, -7.23], [-0.0, 2.558, -7.232], [2.558, 2.559, -7.23], [5.116, 1.279, -6.329], [2.548, 1.279, -6.33], [0.002, 3.834, -6.322], [2.552, 3.834, -6.319], [1.277, 1.283, -5.412], [3.832, 1.272, -5.43], [1.275, 3.839, -5.418], [3.833, 3.826, -5.423], [1.276, 2.564, -4.514], [3.831, 5.107, -4.526], [3.83, 2.546, -4.525], [1.278, 0.004, -4.512], [2.556, 2.554, -3.61], [2.559, 0.001, -3.61], [5.105, 2.554, -3.611], [5.105, 0.001, -3.611], [2.555, 3.832, -2.71], [2.555, 1.278, -2.71], [5.11, 3.832, -2.71], [5.11, 1.278, -2.71], [3.832, 1.278, -1.807], [3.832, 3.832, -1.807], [1.278, 1.278, -1.807], [1.278, 3.832, -1.807], [3.832, 2.555, -0.903], [3.832, 5.11, -0.903], [1.278, 2.555, -0.903], [1.278, 5.11, -0.903], [0.0, 0.0, 0.0], [0.0, 2.555, 0.0], [2.555, 0.0, 0.0], [2.555, 2.555, 0.0], [0.0, 1.278, 0.903], [0.0, 3.832, 0.903], [2.555, 1.278, 0.903], [2.555, 3.832, 0.903], [1.278, 3.832, 1.807], [1.278, 1.278, 1.807], [3.832, 3.832, 1.807], [3.832, 1.278, 1.807], [1.278, 5.11, 2.71], [1.278, 2.555, 2.71], [3.832, 5.11, 2.71], [3.832, 2.555, 2.71], [2.552, 2.562, 3.62], [2.553, 0.0, 3.619], [0.003, 2.562, 3.621], [0.002, 0.013, 3.622], [2.545, 3.835, 4.522], [2.545, 1.282, 4.514], [-0.003, 3.841, 4.523], [0.008, 1.289, 4.527], [3.822, 3.829, 5.42], [3.829, 1.289, 5.409], [1.276, 3.835, 5.438], [1.28, 1.29, 5.44], [3.81, 0.007, 6.298], [3.842, 2.556, 6.308], [1.275, 5.115, 6.326], [1.3, 2.566, 6.362], [2.588, 2.526, 7.174], [2.546, 5.14, 7.177], [5.068, 0.004, 7.237], [0.009, 2.554, 7.324], [5.038, 1.273, 8.13], [5.056, 3.844, 8.125], [3.014, 3.807, 8.808], [3.02, 1.263, 8.82], [0.561, 0.006, 9.619], [1.905, 2.525, 10.682], [4.306, 2.582, 10.693], [3.132, 4.95, 10.945], [0.625, 3.913, 12.14], [4.491, 1.058, 12.568], [1.946, 1.062, 12.643], [3.202, 3.611, 13.311], [0.632, 4.996, 14.299], [0.642, 2.413, 14.192], [3.209, 1.106, 15.058], [1.968, 3.672, 15.851], [4.428, 3.665, 15.855]]}}, {"contact_face": "(311)", "contact_strains_percent": [5.9, -4.2], "area_angstrom2": 39.2, "formula": "B54Cu34N54Zr9", "electron_barrier_eV": 3.66, "hole_barrier_eV": 2.12, "interface_energy_J_per_m2": 3.4, "rough_electron_barriers_at_the_semiconductors_upper_and_lower_faces_from_the_field_in_its_middle_eV": [3.71, 3.61], "k_mesh": [6, 4, 1], "largest_force_eV_per_angstrom": 0.297, "relaxation_settled": true, "thickest_mixed_layer_angstrom": 0.8, "contact_atoms": 43, "contact_atoms_over_3.6_angstrom_from_the_semiconductors": 27, "structure_from_the_learned_potential": {"lattice_angstrom": [[-5.11, 0.0, 0.0], [-2.555, -7.665, 0.0], [2.306, 2.6, 32.019]], "species": ["Zr", "Cu", "Cu", "Cu", "Cu", "Cu", "Cu", "Cu", "Cu", "Cu", "Cu", "Zr", "Zr", "B", "B", "B", "N", "N", "N", "N", "N", "N", "B", "B", "B", "B", "B", "B", "N", "N", "N", "N", "N", "N", "B", "B", "B", "B", "B", "B", "N", "N", "N", "N", "N", "N", "B", "B", "B", "B", "B", "B", "N", "N", "N", "N", "N", "N", "B", "B", "B", "B", "B", "B", "N", "N", "N", "N", "N", "N", "B", "B", "B", "B", "B", "B", "N", "N", "N", "N", "N", "N", "B", "B", "B", "B", "B", "B", "N", "N", "N", "N", "N", "N", "B", "B", "B", "B", "B", "B", "N", "N", "N", "N", "N", "N", "B", "B", "B", "B", "B", "B", "N", "N", "N", "N", "N", "N", "B", "B", "Zr", "Zr", "Cu", "B", "Cu", "Cu", "Cu", "Zr", "Cu", "Cu", "Cu", "Cu", "Cu", "Zr", "Cu", "Cu", "Cu", "Cu", "Cu", "Zr", "Cu", "Cu", "Cu", "Cu", "Cu", "Zr", "Cu", "Cu", "Cu", "Cu", "Cu"], "cartesian_positions_angstrom": [[-5.124, -2.013, -11.498], [-6.297, -7.306, -11.427], [-5.167, -4.803, -11.449], [-2.708, -3.569, -11.087], [-3.769, -7.077, -11.09], [-2.464, -1.362, -10.478], [-6.945, -5.544, -9.996], [-4.076, -5.105, -9.383], [-5.335, -7.2, -9.093], [-1.237, -2.742, -8.966], [-3.8, -2.708, -8.871], [-0.179, -0.18, -8.16], [-6.365, -5.056, -7.496], [-2.573, -2.589, -7.184], [-5.069, -2.606, -7.185], [-5.199, -7.619, -7.161], [-2.56, -1.268, -6.38], [-2.535, -6.416, -6.381], [-5.116, -1.356, -6.323], [-2.529, -3.752, -6.265], [-5.114, -3.791, -6.273], [-5.134, -6.448, -6.274], [-3.807, -6.367, -5.49], [-1.263, -1.275, -5.417], [-3.82, -3.855, -5.423], [-3.857, -1.289, -5.414], [-6.416, -6.429, -5.406], [-1.278, -3.79, -5.347], [-1.274, -0.001, -4.533], [-3.822, -5.117, -4.527], [-3.83, -2.555, -4.503], [-3.849, -0.022, -4.508], [-1.278, -2.531, -4.475], [-6.392, -5.115, -4.496], [-5.105, -5.114, -3.614], [-5.101, -2.547, -3.588], [-2.555, -5.112, -3.607], [-2.563, -2.548, -3.59], [-2.554, -0.003, -3.614], [-0.008, -0.004, -3.61], [-5.11, -3.832, -2.71], [-5.11, -1.278, -2.71], [-2.555, -3.832, -2.71], [-2.555, -1.278, -2.71], [-5.11, -6.387, -2.71], [-2.555, -6.387, -2.71], [-3.832, -6.387, -1.807], [-3.832, -3.832, -1.807], [-6.387, -6.387, -1.807], [-1.278, -3.832, -1.807], [-1.278, -1.278, -1.807], [-3.832, -1.278, -1.807], [-3.832, -5.11, -0.903], [-3.832, -2.555, -0.903], [-6.387, -5.11, -0.903], [-1.278, -2.555, -0.903], [-1.278, 0.0, -0.903], [-3.832, 0.0, -0.903], [0.0, 0.0, 0.0], [-2.555, -5.11, 0.0], [-2.555, 0.0, 0.0], [-5.11, -5.11, 0.0], [-5.11, -2.555, 0.0], [-2.555, -2.555, 0.0], [-2.555, -6.387, 0.903], [-2.555, -3.832, 0.903], [-5.11, -6.387, 0.903], [-5.11, -3.832, 0.903], [-5.11, -1.278, 0.903], [-2.555, -1.278, 0.903], [-3.832, -1.278, 1.807], [-6.387, -6.387, 1.807], [-1.278, -1.278, 1.807], [-3.832, -6.387, 1.807], [-3.832, -3.832, 1.807], [-1.278, -3.832, 1.807], [-3.832, 0.0, 2.71], [-6.387, -5.11, 2.71], [-1.278, 0.0, 2.71], [-3.832, -5.11, 2.71], [-3.832, -2.555, 2.71], [-1.278, -2.555, 2.71], [-2.556, -2.554, 3.61], [-2.552, 0.002, 3.612], [-5.108, -2.554, 3.609], [-0.002, 0.004, 3.606], [-2.553, -5.111, 3.608], [-5.111, -5.107, 3.609], [-2.56, -3.835, 4.506], [-5.104, -3.834, 4.508], [-5.111, -1.274, 4.506], [-2.555, -1.277, 4.513], [-2.557, -6.384, 4.515], [-5.105, -6.38, 4.516], [-1.276, -3.841, 5.388], [-3.835, -1.273, 5.405], [-3.831, -3.842, 5.415], [-1.275, -1.266, 5.402], [-6.386, -6.389, 5.408], [-3.827, -6.385, 5.423], [-1.281, -2.576, 6.29], [-3.836, -0.002, 6.297], [-3.831, -7.655, 6.306], [-3.838, -2.566, 6.316], [-6.376, -5.099, 6.306], [-3.819, -5.103, 6.337], [-2.548, -2.567, 7.187], [-5.131, -2.551, 7.199], [-5.13, -7.648, 7.219], [-5.118, -5.115, 7.233], [-7.646, -7.649, 7.236], [-2.506, -5.134, 7.247], [-2.553, -1.308, 8.028], [-5.083, -6.38, 8.071], [-5.192, -1.276, 8.107], [-2.495, -6.41, 8.098], [-5.131, -3.819, 8.168], [-2.503, -3.844, 8.227], [-1.358, -1.183, 8.908], [-6.346, -3.739, 9.033], [-3.885, -2.298, 9.491], [-3.767, -5.622, 9.477], [-6.234, -6.754, 9.67], [-2.009, -0.388, 10.3], [-1.484, -2.351, 10.668], [-5.767, -4.425, 11.079], [-0.206, -0.184, 11.147], [-2.923, -0.716, 12.422], [-4.217, -5.965, 12.298], [-6.827, -6.007, 12.359], [-5.144, -2.37, 12.475], [-2.791, -3.581, 12.772], [-0.358, -0.148, 13.569], [-5.427, -4.402, 14.203], [-2.909, -5.698, 14.443], [-4.123, -1.892, 14.619], [-1.544, -1.935, 14.563], [-5.362, -7.153, 14.977], [-2.851, -3.643, 15.534], [-0.292, -0.153, 16.37], [-2.82, -1.544, 16.607], [-6.668, -5.394, 16.552], [-4.153, -5.373, 16.574], [-5.4, -2.985, 16.844], [-5.394, -7.096, 17.638], [-2.835, -3.659, 18.319], [-5.455, -5.022, 18.645], [-1.536, -1.149, 18.688], [-4.148, -1.111, 18.695], [-2.852, -6.452, 18.904], [-5.349, -2.912, 19.585]]}, "structure_relaxed_in_r2scan": {"lattice_angstrom": [[-5.11, 0.0, 0.0], [-2.555, -7.665, 0.0], [2.366, 2.672, 32.022]], "species": ["Zr", "Cu", "Cu", "Cu", "Cu", "Cu", "Cu", "Cu", "Cu", "Cu", "Cu", "Zr", "Zr", "B", "B", "B", "N", "N", "N", "N", "N", "N", "B", "B", "B", "B", "B", "B", "N", "N", "N", "N", "N", "N", "B", "B", "B", "B", "B", "B", "N", "N", "N", "N", "N", "N", "B", "B", "B", "B", "B", "B", "N", "N", "N", "N", "N", "N", "B", "B", "B", "B", "B", "B", "N", "N", "N", "N", "N", "N", "B", "B", "B", "B", "B", "B", "N", "N", "N", "N", "N", "N", "B", "B", "B", "B", "B", "B", "N", "N", "N", "N", "N", "N", "B", "B", "B", "B", "B", "B", "N", "N", "N", "N", "N", "N", "B", "B", "B", "B", "B", "B", "N", "N", "N", "N", "N", "N", "B", "B", "Zr", "Zr", "Cu", "B", "Cu", "Cu", "Cu", "Zr", "Cu", "Cu", "Cu", "Cu", "Cu", "Zr", "Cu", "Cu", "Cu", "Cu", "Cu", "Zr", "Cu", "Cu", "Cu", "Cu", "Cu", "Zr", "Cu", "Cu", "Cu", "Cu", "Cu"], "cartesian_positions_angstrom": [[-5.128, -2.079, -11.55], [-6.341, -7.326, -11.428], [-5.25, -4.837, -11.454], [-2.758, -3.618, -11.075], [-3.781, -7.084, -11.028], [-2.47, -1.385, -10.549], [-7.005, -5.581, -9.966], [-4.164, -5.087, -9.421], [-5.413, -7.255, -9.084], [-1.257, -2.792, -8.997], [-3.822, -2.664, -8.902], [-0.238, -0.206, -8.095], [-6.395, -5.05, -7.474], [-2.615, -2.576, -7.193], [-5.041, -2.609, -7.171], [-5.252, -7.608, -7.136], [-2.546, -1.258, -6.392], [-2.546, -6.423, -6.384], [-5.104, -1.365, -6.312], [-2.536, -3.741, -6.279], [-5.104, -3.803, -6.291], [-5.148, -6.438, -6.286], [-3.817, -6.369, -5.491], [-1.258, -1.269, -5.419], [-3.823, -3.862, -5.433], [-3.854, -1.29, -5.408], [-6.426, -6.436, -5.404], [-1.274, -3.771, -5.358], [-1.274, 0.003, -4.529], [-3.827, -5.121, -4.527], [-3.825, -2.554, -4.502], [-3.847, -0.021, -4.507], [-1.276, -2.524, -4.48], [-6.395, -5.109, -4.512], [-5.111, -5.116, -3.621], [-5.104, -2.548, -3.598], [-2.558, -5.11, -3.614], [-2.556, -2.55, -3.599], [-2.556, -0.001, -3.617], [-0.008, -0.006, -3.611], [-5.11, -3.832, -2.71], [-5.11, -1.278, -2.71], [-2.555, -3.832, -2.71], [-2.555, -1.278, -2.71], [-5.11, -6.387, -2.71], [-2.555, -6.387, -2.71], [-3.832, -6.387, -1.807], [-3.832, -3.832, -1.807], [-6.387, -6.387, -1.807], [-1.278, -3.832, -1.807], [-1.278, -1.278, -1.807], [-3.832, -1.278, -1.807], [-3.832, -5.11, -0.903], [-3.832, -2.555, -0.903], [-6.387, -5.11, -0.903], [-1.278, -2.555, -0.903], [-1.278, 0.0, -0.903], [-3.832, 0.0, -0.903], [0.0, 0.0, 0.0], [-2.555, -5.11, 0.0], [-2.555, 0.0, 0.0], [-5.11, -5.11, 0.0], [-5.11, -2.555, 0.0], [-2.555, -2.555, 0.0], [-2.555, -6.387, 0.903], [-2.555, -3.832, 0.903], [-5.11, -6.387, 0.903], [-5.11, -3.832, 0.903], [-5.11, -1.278, 0.903], [-2.555, -1.278, 0.903], [-3.832, -1.278, 1.807], [-6.387, -6.387, 1.807], [-1.278, -1.278, 1.807], [-3.832, -6.387, 1.807], [-3.832, -3.832, 1.807], [-1.278, -3.832, 1.807], [-3.832, 0.0, 2.71], [-6.387, -5.11, 2.71], [-1.278, 0.0, 2.71], [-3.832, -5.11, 2.71], [-3.832, -2.555, 2.71], [-1.278, -2.555, 2.71], [-2.555, -2.554, 3.614], [-2.555, 0.008, 3.618], [-5.109, -2.557, 3.616], [-0.0, 0.002, 3.618], [-2.556, -5.112, 3.614], [-5.109, -5.109, 3.616], [-2.563, -3.835, 4.511], [-5.104, -3.836, 4.519], [-5.108, -1.281, 4.516], [-2.557, -1.274, 4.515], [-2.557, -6.381, 4.518], [-5.107, -6.378, 4.524], [-1.282, -3.838, 5.404], [-3.833, -1.269, 5.414], [-3.83, -3.844, 5.431], [-1.278, -1.268, 5.413], [-6.391, -6.384, 5.423], [-3.827, -6.389, 5.433], [-1.287, -2.575, 6.306], [-3.836, -0.004, 6.311], [-3.828, -7.66, 6.325], [-3.844, -2.563, 6.325], [-6.386, -5.088, 6.326], [-3.819, -5.105, 6.35], [-2.553, -2.554, 7.2], [-5.14, -2.551, 7.202], [-5.128, -7.648, 7.225], [-5.121, -5.109, 7.247], [-7.645, -7.656, 7.249], [-2.518, -5.126, 7.271], [-2.552, -1.293, 8.047], [-5.089, -6.38, 8.086], [-5.18, -1.278, 8.108], [-2.497, -6.415, 8.118], [-5.14, -3.816, 8.177], [-2.506, -3.845, 8.26], [-1.346, -1.18, 8.897], [-6.339, -3.716, 9.036], [-3.903, -2.337, 9.462], [-3.781, -5.785, 9.531], [-6.254, -6.752, 9.652], [-1.981, -0.394, 10.294], [-1.482, -2.36, 10.65], [-5.62, -4.37, 11.139], [-0.172, -0.176, 11.176], [-2.858, -0.655, 12.404], [-4.147, -5.914, 12.371], [-6.78, -5.956, 12.311], [-5.08, -2.322, 12.451], [-2.773, -3.548, 12.756], [-0.316, -0.11, 13.584], [-5.371, -4.366, 14.218], [-2.807, -5.663, 14.437], [-4.094, -1.866, 14.609], [-1.516, -1.909, 14.544], [-5.321, -7.143, 14.996], [-2.818, -3.611, 15.527], [-0.255, -0.13, 16.365], [-2.798, -1.522, 16.604], [-6.622, -5.36, 16.539], [-4.118, -5.35, 16.556], [-5.376, -2.966, 16.856], [-5.362, -7.072, 17.627], [-2.784, -3.654, 18.326], [-5.433, -5.001, 18.649], [-1.512, -1.138, 18.681], [-4.137, -1.084, 18.684], [-2.825, -6.432, 18.896], [-5.32, -2.885, 19.576]]}}], "notes_on_the_results": {"notes": ["the search could add or remove atoms at the chemical potentials given, as if from a reservoir, and the interface energy includes what that gained; had the two crystals been their only source, with pure elements left over, the same cells would give 3.34 J/m², or less if those elements reacted in turn"]}, "run_times": ["structure search with the learned potential PET-MAD, 4 runs (97 to 151 atoms): 464 to 782 s each on 16 vCPUs (Intel Xeon).", "r²SCAN relaxation in our DFT code, 3 runs (97 to 151 atoms): 180 to 270 s each on 16 vCPUs (AMD EPYC).", "r²SCAN single point in our DFT code (97 atoms): 273 s on 16 vCPUs (AMD EPYC).", "r²SCAN single point in our DFT code, 2 runs (99 to 151 atoms): 80 to 153 s each on 16 vCPUs (AMD EPYC, Intel Xeon)."]}